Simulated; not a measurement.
{"formula": "Tl2InCrBr6", "space_group": "P2_1/c", "property": "relaxed structure and formation energy", "method": {"name": "r²SCAN+U+rVV10 (U = 1 eV on Cr)", "program": "our DFT code", "known_error": "On oxides and halides with a U in our tests, it missed measured formation enthalpies by 0.03 eV per atom and volumes by 2% on average. Its competing phases and elements may have used any of our builds. Put on one zero, their energies agreed within 0.13 meV per atom in nine of ten, but about one magnetic run in fifty ended in another state."}, "notes": ["A learned potential took the relaxation's first steps, and DFT finished it. No distortion of lower symmetry was looked for, except any that an order of spins or orbitals brings, so the crystal may be unstable against one.", "The values with spin–orbit coupling rest on a further run, with no atom moved and the spins started along c. All the others leave it out. In our tests on six compounds, our DFT code and VASP differed by 0.01 eV per atom on average in the coupling's effect on the formation energy.", "The hull is built from a list of measured and predicted phases of these elements, in the same method. Most of those were relaxed by a learned potential and then loosely by DFT, which in a few left the potential's cell as it was.", "The energies of the metals with a U, and of O₂, F₂ and Cl₂, each have a shift that is fitted to measured formation enthalpies.", "A label such as Br1 counts that element's sites, in the structure's order.", "The formation energy is relative to hcp Tl, fcc In, Cr's fitted energy and solid Br₂.", "Our list of phases has no other structure of this formula, so none was compared.", "Its gap is called direct or indirect in the zone of the magnetic cell, which is twice as large as the crystal's primitive cell and folds its bands.", "In our tests on five chlorides and bromides, the gap in r²SCAN with a U was up to 1.5 eV too narrow.", "r²SCAN+U+rVV10 can choose the wrong magnetic order, or give one to a crystal that really has none."], "values": {"formation_energy_eV_per_atom": -0.911, "energy_above_hull_meV_per_atom": 49, "band_gap_eV": 0.72, "gap_is_direct": true, "least_direct_gap_eV": 0.72, "density_g_per_cm3": 5.65, "volume_Å3_per_atom": 31.03, "magnetic_order": "antiferromagnetic", "kind_of_order_is_decided_in_this_method": true, "net_moment_μB_per_formula_unit": 0.0, "formation_energy_with_spin_orbit_eV_per_atom": -0.872, "band_gap_with_spin_orbit_eV": 0.71, "dimensions_of_bonding": 3, "is_polar": false, "nearest_neighbours_Å": {"Cr–Br": 2.54, "In–Br": 3.04, "Tl–Br": 3.29}, "neighbours": {"Tl": "8 Br at 3.29 to 3.66 Å [1 more Br at 4.07 Å]", "In": "6 Br (2 at 3.04, 2 at 3.05 and 2 at 3.12 Å) [InBr₆ octahedron, angles 82 to 98°]", "Cr": "6 Br (4 at 2.54 and 2 at 2.55 Å) [CrBr₆ octahedron]", "Br1": "1 Cr at 2.54 Å, 1 In at 3.12 Å and 3 Tl (1 at 3.29, 1 at 3.50 and 1 at 3.60 Å)", "Br2": "1 Cr at 2.55 Å, 1 In at 3.05 Å (Cr–Br–In 148°) and 3 Tl (1 at 3.43, 1 at 3.48 and 1 at 3.66 Å)", "Br3": "1 Cr at 2.54 Å, 1 In at 3.04 Å and 2 Tl at 3.30 and 3.31 Å"}, "lowest_mixture_of_other_formulas": [{"formula": "TlInBr3", "space_group": "P-3", "share_of_atoms": 0.5, "formation_energy_eV_per_atom": -0.956, "structure_is_by_analogy": true}, {"formula": "Tl4CrBr6", "space_group": "Cccm", "share_of_atoms": 0.275, "formation_energy_eV_per_atom": -0.965, "structure_is_by_analogy": true}, {"formula": "CrBr2", "space_group": "C2/m", "share_of_atoms": 0.225, "formation_energy_eV_per_atom": -0.964, "structure_is_from": "the Materials Project"}], "energy_above_that_mixture_meV_per_atom": 49}, "structure": {"cell": {"a": 7.125, "b": 8.075, "c": 12.756, "beta": 122.26}, "sites": [["Tl", "4e", 0.2112, 0.089, 0.7534], ["In", "2a", 0, 0, 0], ["Cr", "2d", 0.5, 0, 0.5], ["Br", "4e", 0.1613, 0.1598, 0.4611], ["Br", "4e", 0.2955, 0.7247, 0.4558], ["Br", "4e", 0.3685, 0.0213, 0.2721]], "relaxed_in": "r²SCAN+U+rVV10 (U = 1 eV on Cr)", "before_relaxation": {"source": "a calculated one from the Alexandria database", "space_group": "P2_1/c", "cell": {"a": 7.47, "b": 8.12, "c": 13.205, "beta": 123.72}, "sites": [["Tl", "4e", 0.2207, 0.0818, 0.7509], ["In", "2a", 0, 0, 0], ["Cr", "2d", 0.5, 0, 0.5], ["Br", "4e", 0.1754, 0.165, 0.457], ["Br", "4e", 0.287, 0.7321, 0.4503], ["Br", "4e", 0.3764, 0.0253, 0.2783]]}}, "notes_on_the_results": {"notes": ["Through its 8 Br, Tl shares faces with 1 In and 1 Cr, edges with 4 Tl, 2 In and 2 Cr, and corners with 6 Tl, 1 In and 1 Cr. Through its 6 Br, In shares faces with 2 Tl, edges with 4 Tl, and corners with 2 Tl and 6 Cr. Through its 6 Br, Cr shares faces with 2 Tl, edges with 4 Tl, and corners with 2 Tl and 6 In.", "Occupations of the d shells' natural orbitals, out of 1 for each spin, with U = 1 eV on Cr: Cr, majority 0.99 × 3, 0.50, 0.46 and minority 0.23, 0.22, 0.07, 0.06 × 2."]}, "run_times": {"relaxation_and_ground_state": ["The learned potential PET-OMat, first guess at the structure, which DFT may not use (20 atoms): 11 s on 4 vCPUs (AMD EPYC).", "Our DFT code, r²SCAN+U+rVV10 single point, 11 runs: from 9 s (20 atoms, 36 k-points, spin-polarised, light settings) to 39 s (20 atoms, 96 k-points, spin-polarised) on 16 vCPUs, summing to 3.6 min.", "Our DFT code, r²SCAN+U+rVV10 relaxation, 5 runs (spin-polarised): from 18 s (20 atoms, 36 k-points, 4 steps) to 2.4 min (40 atoms, 36 k-points, 7 steps) on 16 vCPUs, summing to 4.4 min.", "Our DFT code, r²SCAN+U+rVV10 single point with band energies, 3 runs (40 atoms, spin-polarised): from 46 s (36 k-points, bands at 15 k-points) to 2.7 min (36 k-points, bands at 80 k-points) on 16 vCPUs (Intel Xeon), summing to 4.2 min.", "Our DFT code, r²SCAN+U+rVV10+SOC single point with band energies (40 atoms, 12 k-points, bands at 10 k-points): 2.4 min on 16 vCPUs (Intel Xeon).", "Together these used 3.9 vCPU-hours."]}}